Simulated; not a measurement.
{"formula": "LaPt2Cu3", "space_group": "Cmmm", "property": "surface energy and work function", "of": {"face": "(0 1 0)", "termination": "half a plane of LaCu, with Cu at 1.37 Å beneath it as cut"}, "method": {"name": "r²SCAN on a slab", "program": "dft", "known_error": "In our r²SCAN tests, work functions were 0.2 eV too low on average and up to 0.7 (37 faces of 16 crystals), and five elements' mean surface energies within 21% of measurement; compounds' are untested."}, "notes": ["The surface stress is rough: in our test on one face of a metal, it went from 0.8 to 1.9 N/m with the mesh and the thickness.", "The cut leaves half of one plane on each side, and a face that ends in a whole plane can have very different values.", "The cut breaks 22.1 La–Cu (3.01 to 3.44 Å), 17.7 La–Pt (3.30 Å), 13.3 Cu–Cu (2.45 to 2.75 Å) and 8.9 Pt–Cu (2.60 Å) bonds per nm², for the two new faces together.", "The slab is bare and stoichiometric. A learned potential (PET-OMat) chose its cut and starting positions, from which r²SCAN relaxed it. A reconstruction may have been missed, and no other thickness was tried.", "The values leave out spin–orbit coupling."], "values": {"surface_energy_J_per_m2": 1.58, "work_function_eV": 3.02, "tensile_surface_stress_averaged_over_directions_N_per_m": 1.2, "outer_atoms_move_out_from_slab_middle_A": {"La": -0.46, "Cu": -0.1}}, "structure": {"cell": {"a": 5.553, "b": 8.772, "c": 4.068}, "sites": [["La", "2a", 0, 0, 0], ["Pt", "4f", 0.25, 0.25, 0.5], ["Cu", "2c", 0.5, 0, 0.5], ["Cu", "4i", 0, 0.3433, 0]], "relaxed_in": "r²SCAN", "starting_structure": "a guess, made by putting other elements into another crystal's structure, and relaxing or resizing it with learned potentials", "slab": {"atoms": 48, "thickness_A": 17.5, "surface_cell": {"a": 6.88, "b": 6.88, "gamma": 72.5}}}, "ground_state": {"method": "r²SCAN", "program": "dft", "energy_above_hull_meV_per_atom": 0, "magnetic_order": "none"}, "notes_on_the_results": {"notes": ["Another cut of this face gives 1.63 J/m², as the mean of its two sides."]}, "run_times": {"this_property": ["The learned potential PET-OMat, first guess at the structure, which DFT may not use (6 atoms): 13 s on 4 vCPUs (AMD EPYC).", "The learned potential PET-OMat, screening and relaxations of candidate slabs, 4 runs (at most 112 atoms): from 42 s (1 face) to 1.9 min (12 faces) on 16 vCPUs, summing to 4.3 min.", "r²SCAN relaxation in a fixed cell, 5 runs (cell with vacuum): from 33 s (24 atoms, 49 k-points, 4 steps) to 4.2 min (48 atoms, 28 k-points, 5 steps) on 16 vCPUs (Intel Xeon), summing to 9.2 min.", "r²SCAN single point, 9 runs: from 24 s (6 atoms, 2,156 k-points) to 4.8 min (48 atoms, 66 k-points, cell with vacuum) on 16 vCPUs (Intel Xeon), summing to 13 min.", "r²SCAN single point (6 atoms, 1,936 k-points): 25 s on 4 vCPUs (Intel Xeon).", "Together these used 7.1 vCPU-hours.", "These runs were for 5 cuts of its faces together."]}}